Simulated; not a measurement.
{"formula": "SrMg2Al", "space_group": "Cmcm", "property": "Bader charges", "method": {"name": "r²SCAN, with Bader's analysis of the density", "program": "our DFT code", "known_error": "In our tests on over 100 crystals, our DFT code's and VASP's mean charges of an element differed by 0.01 e in the median, and by about 0.3 e at most, in perchlorates, where our DFT code's match a calculation with all the electrons."}, "notes": ["A Bader charge is not an oxidation state: in a salt it's usually smaller, and in an alloy it also counts how the atoms share the space.", "Our own script averages the atoms' charges, and gives any maximum of the density on a bond between two like atoms of a non-metal or metalloid to those atoms.", "Electrons between the atoms, as in an electride, count as an atom's unless the density has a maximum there."], "values": {"mean_charges_e": {"Sr": 1.26, "Mg": 0.82, "Al": -2.89}, "mean_basin_volumes_Å3": {"Sr": 22.7, "Mg": 17.2, "Al": 53.0}}, "structure": {"cell": {"a": 4.732, "b": 11.712, "c": 7.943}, "sites": [["Sr", "4c", 0, 0.0693, 0.25], ["Mg", "8f", 0, 0.3529, 0.0581], ["Al", "4c", 0, 0.7841, 0.25]], "relaxed_in": "r²SCAN", "starting_structure": "a calculated one from the Alexandria database"}, "ground_state": {"method": "r²SCAN", "program": "our DFT code", "energy_above_hull_meV_per_atom": 25, "magnetic_order": "none"}, "run_times": {"this_property": ["Our DFT code, r²SCAN single point with Bader charges (8 atoms, 480 k-points): 21 s on 4 vCPUs (AMD EPYC)."]}}